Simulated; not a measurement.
{"formula": "Rb2CuV2O4(PO4)2", "space_group": "P2_1/c", "property": "magnetic ordering temperature, exchange couplings and magnons", "method": {"name": "r²SCAN+U (U = 3 eV on Cu and 1 eV on V) fit to collinear orders' energies, with a classical Monte Carlo", "program": "The DFT code and UppASD 6.0.2", "known_error": "Our tests had too few crystals with such spins to give its error."}, "notes": ["These values belong to the calculated collinear order, which may well not be the real one, and another order would have others.", "The couplings are from the energies of collinear orders, with the relaxed crystal held. 10 runs were made, in cells of up to 76 atoms. The k-meshes have 8 to 20 points.", "Without a U, this fit gave KCuF₃ five times its measured temperature, so with spins on Cu its temperatures may be far too high.", "The Curie–Weiss temperature is much rougher than an ordering temperature, and can have the wrong sign where couplings compete.", "A coupling's neighbours are the number of such pairs that an atom of its first site has, on average.", "With the same couplings, quantum spins S would have mean-field and Curie–Weiss temperatures (S + 1)/S times as large as these classical ones.", "With a U the couplings and magnons may still be too strong. Classical spins order too low, which can hide that in the temperature.", "The remaining notes are on the crystal's structure and ground state.", "In our tests on ten oxides and oxychlorides of divalent Cu, the gap in r²SCAN with a U missed measured ones by 0.4 eV on average, and was from 1.0 too narrow to 0.4 too wide.", "r²SCAN+U can choose the wrong magnetic order, or give one to a crystal that really has none."], "caution": "Some of these results are doubtful; see the notes after them.", "values": {"curie_temperature_K": null, "mean_field_temperature_K": 3.5, "curie_weiss_temperature_K": 3.5, "model_keeps_the_order": true, "magnon_bandwidth_meV": 3.6, "spin_wave_stiffness_meV_Å2": 1.0, "exchange_stiffness_pJ_per_m": 0.0, "mean_spins_with_what_they_induce_μB": {"Cu": 1.0}, "chief_couplings": [{"pair": "Cu–Cu", "distance_Å": 4.97, "neighbours": 2, "J_meV": 0.45}, {"pair": "Cu–Cu", "distance_Å": 7.44, "neighbours": 4, "J_meV": 0.0}, {"pair": "Cu–Cu", "distance_Å": 8.74, "neighbours": 4, "J_meV": 0.0}]}, "structure": {"cell": {"a": 4.969, "b": 11.418, "c": 9.554, "beta": 94.47}, "sites": [["Rb", "4e", 0.0707, 0.1333, 0.3922], ["Cu", "2a", 0, 0, 0], ["V", "4e", 0.445, 0.6105, 0.7532], ["P", "4e", 0.4878, 0.6407, 0.4222], ["O", "4e", 0.1283, 0.6203, 0.7801], ["O", "4e", 0.1871, 0.6149, 0.3968], ["O", "4e", 0.3379, 0.0333, 0.1159], ["O", "4e", 0.4069, 0.0185, 0.637], ["O", "4e", 0.4307, 0.1711, 0.9229], ["O", "4e", 0.429, 0.243, 0.169]], "relaxed_in": "r²SCAN+U (U = 3 eV on Cu and 1 eV on V)", "starting_structure": "a measured one from the Crystallography Open Database"}, "ground_state": {"method": "r²SCAN+U", "program": "dft", "energy_above_hull_meV_per_atom": 0, "magnetic_order": "ferromagnetic", "kind_of_order_is_decided_in_this_method": false}, "notes_on_the_results": {"notes": ["They are fitted to E = −Σ J e·e over pairs of unit vectors, so a positive J favours parallel spins. There are 3 couplings, out to 8.7 Å, which take in those of longer bonds. The fit misses the energies by 0.00 meV per spin, where those energies span 0.91 meV per spin.", "All of one atom's couplings add up to: Cu +0.90 meV.", "In the model this order is stable against every small turn, so no spiral, canting or other order lies lower.", "In a classical Monte Carlo (UppASD) it orders at 0.45 K, against 3.5 K in mean field. Its couplings of over a twentieth of the strongest join the spins only into chains. The Monte Carlo's figure then rests on what little holds the order together, and on the shape of the sample that was simulated, so it isn't given as a value. Whether and where the real crystal orders would also depend on quantum fluctuations and on the anisotropy, which is left out.", "The magnons are from linear spin-wave theory without anisotropy. Their stiffness is the geometric mean of three principal values that run from 0.18 to 22 meV Å².", "The remaining notes are on the crystal's structure and ground state.", "The magnetic order is undecided, since the lowest states are too close to rank with confidence."]}, "run_times": {"this_property": ["r²SCAN+U single point, 10 runs (spin-polarised): from 14 s (38 atoms, 20 k-points) to 46 s (76 atoms, 8 k-points) on 16 vCPUs (AMD EPYC), summing to 5.7 min.", "UppASD, classical Heisenberg Monte Carlo temperature scan with the model's ground state and spin waves (2 spins and 10 couplings per cell, supercells of some thousands of spins): 21 s on 16 vCPUs (AMD EPYC).", "Together these used 96 vCPU-minutes."]}}